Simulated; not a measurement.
{"formula": "LaRh4O8", "space_group": "R-3m", "property": "orbital make-up of the electronic states", "method": {"name": "r²SCAN, with Löwdin's projections of the states", "program": "our DFT code", "known_error": "In our tests on 61 crystals, our DFT code and VASP agreed within 0.05 eV on a centre and 1 point on a share nine times in ten, but another choice of orbitals often changes a share by 10 to 60% of itself, and typically moves a centre by 0.1 eV, or by 0.3 for an early metal's d and 0.7 for a metal's p."}, "notes": ["Our DFT code projects the states on free atoms' orbitals, made orthogonal by Löwdin's method, and our own script averages over energy, so counts and shares are approximate.", "A shell's centre is the mean energy of the middle 80% of its filled states, over all its element's atoms, and its marks are the means around their 10% and 90% points. Its count includes its share of the bonds, so a formally empty shell has one too.", "What a shell has below the lowest energy that is counted, as in the 2s bands of N, O and F, is left out, so its count can be short.", "Energies are from the Fermi level, and states are counted down to −12 eV. A shell may have gaps between its marks, so its centre is a mean and needn't be a level. Weight in a distant band can pull a mark far out, and the centre too.", "Densities of states are of both spins, and are converged to about 5%, except beside narrow peaks and in dips. Those at the Fermi level are averaged over about 0.1 eV, so beside a steep edge they take in its tail.", "The rest of the states lies in shells that aren't named, such as most elements' outer s, or in no orbital, as between the atoms. Most metals' empty p shells aren't projected on, so their neighbours' counts and shares take in part of that weight.", "The d shell of La is wide enough to take in part of the neighbours' states, so its weight in the filled states and at the Fermi level can be too high.", "The f shell of La is empty in the free atom, so its count is mixed in from other states, and its weight in the filled states and at the Fermi level depends much on the projection.", "The remaining notes are on the crystal's structure and ground state.", "Without a U, r²SCAN can turn an insulating oxide or halide with moments into a metal.", "r²SCAN can give a metal moments that are too large, or that the real one lacks, and can choose the wrong order."], "caution": "The crystal's structure or ground state is in some doubt; see the notes after the results.", "structure": {"cell": {"a": 6.156, "c": 16.311}, "sites": [["La", "3a", 0, 0, 0], ["Rh", "3b", 0, 0, 0.5], ["Rh", "9d", 0.5, 0, 0.5], ["O", "6c", 0, 0, 0.2228], ["O", "18h", 0.1664, 0.8336, 0.5626]], "relaxed_in": "r²SCAN", "starting_structure": "a calculated one from the Alexandria database"}, "values": {"filled_shells": {"La 5d": {"electrons_per_atom": 1.1, "centre_eV": -4.74, "lower_mark_eV": -6.7, "upper_mark_eV": -1.6}, "La 4f": {"electrons_per_atom": 0.3, "centre_eV": -3.12, "lower_mark_eV": -5.9, "upper_mark_eV": -0.7}, "Rh 4d": {"electrons_per_atom": 7.2, "centre_eV": -2.78, "lower_mark_eV": -6.5, "upper_mark_eV": -0.5}, "O 2p": {"electrons_per_atom": 4.8, "centre_eV": -4.52, "lower_mark_eV": -6.6, "upper_mark_eV": -1.4}}, "states_at_the_fermi_level_per_eV_per_atom": 0.12, "mean_states_per_eV_per_atom_in_ranges_from_the_fermi_level": {"−1.5 to 0 eV": 0.95, "−0.3 to 0 eV": 0.39, "0 to 0.3 eV": 0.23, "0 to 1.5 eV": 0.051}, "shares_at_the_fermi_level_percent": {"Rh 4d": 61, "O 2p": 36, "the rest": 2}, "states_at_the_fermi_level_per_eV_per_atom_of_its_element": {"La 5d": 0.007, "La 4f": 0.004, "Rh 4d": 0.24, "O 2p": 0.073}}, "ground_state": {"method": "r²SCAN", "program": "our DFT code", "energy_above_hull_meV_per_atom": 60, "magnetic_order": "ferromagnetic", "kind_of_order_is_decided_in_this_method": false}, "notes_on_the_results": {"notes": ["Within 1.5 eV of the Fermi level the density of states, per eV and atom and averaged over about 0.1 eV, is highest (1.47) at −0.75 eV. It stays above half of that from −1.48 to −0.38 eV. Within 1.5 eV of the Fermi level it is lowest (0.000) at +1.05 eV.", "The remaining notes are on the crystal's structure and ground state.", "The magnetic order is undecided, since a rougher run with opposed spins, which are slight within the atomic spheres, ended near or below parallel spins and wasn't followed up.", "The ground state's Fermi level lies about 0.3 eV below a gap of about 1.5 eV, with 1 hole between them for every 13 atoms."]}, "run_times": {"this_property": ["Our DFT code, r²SCAN single point with density of states (13 atoms, 7×7×7 k-mesh, 13×13×13 k-mesh for the density of states, spin-polarised): 40 s on 16 vCPUs (AMD EPYC)."]}}